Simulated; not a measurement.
{"material": "amorphous Ag₁₁Sb₉Te₈₀", "family": "selector and phase-change alloys", "design": {"base": "Te", "second": "Ag", "second_percent": 11, "third": "Sb", "third_percent": 9, "fourth": null, "fourth_percent": 0}, "nominal_atomic_percent": {"Ag": 11.0, "Sb": 9.0, "Te": 80.0}, "method": "The learned potential PET-MAD-S 1.6 cooled 6 melts of about 100 atoms (starting temperature 900 to 1000 K) at 7.3 to 8.2 K/ps, under 1 GPa and with its pressure corrected to DFT's, to 45% of their starting temperature, and then to 300 K in a few ps. r²SCAN+rVV10 then relaxed each glass's atoms and volume at 0 K. The melts were cooled under a load, which was chosen to bring six trial glasses near their measured densities. So fast a quench leaves more disorder than a real glass has, and the composition may really crystallise or unmix. VASP then calculated the cells in r²SCAN+rVV10 at one k-point, without spin. A cell counts as relaxed if no force is over 0.15 eV/Å. A learned potential proposes how the ions follow a strain or a field, and directions in which it slides are pinned. That can leave one cell's modulus a fifth too high. The moduli are Voigt's averages, an upper bound. Neighbours are counted within 0.4 Å of the sum of their covalent radii but not across four-membered rings, and their means are over the atoms. The mean bond length averages each kind of bond's median. The formation energy is from the elements' crystals and molecules, whose runs had their own cutoff and k-meshes, with no correction. The electrons' responses are plain r²SCAN's. The spectrum is of independent electrons on a finer mesh, with the empty bands raised by HSE06's shift. Tauc's line is fitted where α is 100,000 to 400,000 per cm. The index is at 1550 nm, from that spectrum alone. The index leaves out the defects' absorption, below the Tauc gap or under 0.25 eV in r²SCAN. A nearly gapless cell's index can be a fifth from the others'.", "check_against_measurements": {"summary": "Against measurements on chalcogenide films and glasses, this method's mean error, and its root-mean-square error in a change, were: density 3% low and 4% (32 cases, and 1 with no value); Young's modulus 14% low and 20% (32 cases); index 7% high and 11% (18 cases); dielectric constant κ 4% high and 24% (8 cases, and 2 with no value); Tauc gap 22% low and 29% (27 cases). Over amorphous materials of all sorts, they were 1% high and 2% for 50 bond lengths, and 1% high and 13% for 53 coordination numbers. Between like materials the Tauc gap did no better than predicting no change. There were too few cases to judge dielectric constant κ. No formation energy or thermal conductivity was compared.", "properties": {"density": {"bar": "met", "least_change_taken_as_resolved": "10%"}, "Young's modulus": {"bar": "missed, with an error in a change of 20%, against a bar of 13% and 44% for predicting no change", "least_change_taken_as_resolved": "22%"}, "refractive index": {"bar": "missed, with an error in a change of 11%, against a bar of 3.5% and 22% for predicting no change", "least_change_taken_as_resolved": "13%"}, "mean bond length": {"bar": "missed, with an error in a change of 2.7% among films, against a bar of 2% and 22% for predicting no change", "least_change_taken_as_resolved": "4%"}, "mean coordination number": {"bar": "missed, with an error in a change of 13% (15% among films), against a bar of 10% and 69% for predicting no change", "least_change_taken_as_resolved": "17%"}}, "failed": {"Tauc gap, between like materials": "an error in a change of 29%, against a bar of 9% and 24% for predicting no change"}}, "density_g_per_cm3": {"mean": 6.212, "standard_error": 0.026, "cells": 6}, "youngs_modulus_gpa": {"mean": 24.129, "standard_error": 0.463, "cells": 6}, "refractive_index": {"mean": 5.285, "standard_error": 0.183, "cells": 4}, "mean_coordination": {"mean": 2.963, "standard_error": 0.022, "cells": 6}, "mean_bond_length_angstrom": {"mean": 2.876, "standard_error": 0.005, "cells": 6}, "formation_energy_ev_per_atom": {"mean": 0.068, "standard_error": 0.002, "cells": 6}, "reuss_lower_bound_on_youngs_modulus_gpa": 21.639, "neighbours": {"Ag": {"Ag": {"number": 0.303, "median_distance_angstrom": 2.954}, "Sb": {"number": 0.045, "median_distance_angstrom": 3.128}, "Te": {"number": 4.303, "median_distance_angstrom": 2.845}}, "Sb": {"Ag": {"number": 0.056, "median_distance_angstrom": 3.128}, "Sb": {"number": 0.074, "median_distance_angstrom": 2.963}, "Te": {"number": 3.204, "median_distance_angstrom": 2.911}}, "Te": {"Ag": {"number": 0.592, "median_distance_angstrom": 2.845}, "Sb": {"number": 0.36, "median_distance_angstrom": 2.911}, "Te": {"number": 1.738, "median_distance_angstrom": 2.878}}}, "notes_on_the_results": {"remarks": ["Cell 1 gave no response to a field. Its gap in r²SCAN is under 0.25 eV, which is too narrow for a finite field.", "Cell 2 gave no response to a field. Its Born charges missed their sum rule by over 0.1 e an atom, as a stalled run's can, and it is left out.", "Cell 3 gave no response to a field. Its gap in r²SCAN is under 0.25 eV, which is too narrow for a finite field.", "Cell 4 gave no response to a field. Its gap in r²SCAN is under 0.25 eV, which is too narrow for a finite field.", "HSE06's highest filled and lowest empty levels at Γ, which may be a defect's, lie 0.31, 0.70, 0.29, 0.19 eV apart in the cells. It puts the six levels on each side of the gap 0.21 eV further apart, on average, than r²SCAN does.", "No Tauc gap is given, since the fitted line ends below the cells' lowest transitions.", "The cells' own indices are 5.166, 5.773, 4.873, 5.328, and those cells' mean density is 6.197 g/cm³.", "These cells' mean spectrum absorbs at the index's wavelength (α is about 100,000 cm⁻¹), so that figure is the real part."]}, "run_times": ["melt and quench on the learned potential PET-MAD-S 1.6 (with VASP's single points, to correct its pressure), 6 runs (100 atoms): 6,857 to 6,948 s each on 4 vCPUs (AMD EPYC).", "r²SCAN+rVV10 relaxation in VASP, 6 runs (100 atoms): 995 to 4,646 s each on 16 vCPUs (AMD EPYC, Intel Xeon).", "r²SCAN response to a field in VASP, with no result, 3 runs: 138 to 197 s each on 16 vCPUs (AMD EPYC).", "r²SCAN+rVV10 elastic constants in VASP, 6 runs (100 atoms): 981 to 3,674 s each on 16 vCPUs (AMD EPYC, Intel Xeon).", "HSE06 levels in VASP, 4 runs (100 atoms): 334 to 435 s each on 16 vCPUs (AMD EPYC).", "r²SCAN optical spectrum in VASP, 4 runs (100 atoms): 877 to 1,155 s each on 16 vCPUs (AMD EPYC).", "r²SCAN response to a field in VASP (100 atoms): 13,570 s on 16 vCPUs (AMD EPYC)."]}